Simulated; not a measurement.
{"formula": "NaAg2CuF6", "space_group": "P2_1/c", "property": "magnetic ground state among collinear orders", "method": {"name": "r²SCAN+U (U = 3 eV on Cu)", "program": "dft", "known_error": "It can choose the wrong order, or give one to a crystal that really has none, and on three antiferromagnets of divalent Cu in our tests, r²SCAN with a U made the strongest coupling 1.3 to 1.9 times the measured one. Its competing phases and elements may have used any of our builds. Put on one zero, their energies agreed within 0.13 meV per atom in nine of ten, but about one magnetic run in fifty ended in another state."}, "notes": ["The moments are spins alone, and a site's is that within a sphere whose radius is about 0.4 of its atom's shortest bond.", "A label such as F1 counts that element's sites, in the structure's order.", "In our tests on five chlorides and bromides, the gap in r²SCAN with a U was up to 1.5 eV too narrow. We have tested no fluoride, whose gap may be several eV too narrow.", "Where Cu is beyond divalent, the gap and the moments can be false: r²SCAN with a U gave both to LaCuO₃, whose films are paramagnetic metals (Wang et al., arXiv:2504.07369, 2025)."], "caution": "Some of these results are doubtful; see the notes after them.", "structure": {"cell": {"a": 5.608, "b": 5.73, "c": 9.699, "beta": 124.86}, "sites": [["Na", "2a", 0, 0, 0], ["Ag", "4e", 0.2335, 0.0465, 0.748], ["Cu", "2d", 0.5, 0, 0.5], ["F", "4e", 0.1809, 0.1812, 0.4572], ["F", "4e", 0.2663, 0.7246, 0.4399], ["F", "4e", 0.3703, 0.0407, 0.2724]], "relaxed_in": "r²SCAN+U (U = 3 eV on Cu)", "starting_structure": "a calculated one from the Alexandria database"}, "values": {"magnetic_order": "ferromagnetic", "kind_of_order_is_decided_in_this_method": true, "net_moment_μB_per_formula_unit": 2.0, "magnetisation_T": 0.18, "site_moments_μB": {"Ag": 0.07, "Cu": 1.16, "F1": 0.12, "F2": 0.12, "F3": 0.11}, "list_of_orders": [{"order": "parallel spins", "energy_meV_per_magnetic_atom": 0}, {"order": "spins opposed in none of the Cu–Cu pairs at 5.61 Å, half at 5.63 Å and all at 5.73 Å", "energy_meV_per_magnetic_atom": 2.0}, {"order": "spins opposed in none of the Cu–Cu pairs at 5.61 Å, half at 5.63 Å and none at 5.73 Å", "energy_meV_per_magnetic_atom": 2.1}, {"order": "spins opposed in all of the Cu–Cu pairs at 5.61 Å, half at 5.63 Å and all at 5.73 Å", "energy_meV_per_magnetic_atom": 2.6}]}, "ground_state": {"method": "r²SCAN+U", "program": "dft", "energy_above_hull_meV_per_atom": 37}, "notes_on_the_results": {"notes": ["By their coarse meshes of k-points, the list's energies can be several meV off.", "Started from a learned potential's guess instead, DFT relaxes the crystal into another form, with space group P2_1/c and 13.07 Å³ per atom, which is 18 meV per atom lower, and which the energy above the hull doesn't count. That form is ferromagnetic, with moments of up to 0.80 μB within atomic spheres.", "This is the lowest state found from nine collinear starts. The list's distances and energies, per Cu, are from rougher runs with fewer k-points, on the structure relaxed from parallel spins. With the full k-points, and relaxed only where that promised a gain, the best other state of short period (spins opposed in all of the pairs at 5.61 Å, half at 5.63 Å and all at 5.73 Å) lies 2.6 meV per Cu higher. An order that turns over less often, as with two layers up and two down, or unevenly, as with one spin in four, lies closer to parallel spins, at +2.0 meV per Cu with the full k-points, but isn't counted as the best other state. At least one more order whose period is longer than the shortest in its direction lies closer too, and isn't counted either. The list leaves out further states, from +2.7 up."]}}